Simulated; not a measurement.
{"formula": "ZnAlCrS4", "space_group": "Imma", "property": "band gap and magnetic moments under pressure", "method": {"name": "r²SCAN, from cells of slightly less and more volume with the shape and atoms relaxed, at 0 K", "program": "dft", "known_error": "In our tests of r²SCAN on nine mostly stiff crystals without moments, the gap's dE/d ln V was on average 1.0 eV from the measured one and its dE/dP 7 meV per GPa, though a soft crystal's error per GPa can be many times that, and those tests say nothing of a magnet's slopes."}, "notes": ["The remaining notes are on the crystal's structure and ground state.", "r²SCAN can choose the wrong magnetic order, or give one to a crystal that really has none."], "caution": "Some of these results are doubtful; see the notes after them.", "structure": {"cell": {"a": 7.068, "b": 7.078, "c": 10.013}, "sites": [["Zn", "4e", 0, 0.25, 0.6262], ["Al", "4c", 0.25, 0.25, 0.25], ["Cr", "4a", 0, 0, 0], ["S", "8h", 0, 0.0191, 0.2406], ["S", "8i", 0.2317, 0.25, 0.0099]], "relaxed_in": "r²SCAN", "starting_structure": "a calculated one from the Materials Project"}, "values": {"gap_slope_with_pressure_meV_per_GPa": null, "gap_slope_with_log_volume_eV": null, "least_direct_gap_slope_with_log_volume_eV": null, "log_moment_slope_with_log_volume": 0.34, "hydrostatic_bulk_modulus_GPa": 95.1}, "ground_state": {"method": "r²SCAN", "program": "dft", "energy_above_hull_meV_per_atom": 0, "band_gap_eV": 1.89, "magnetic_order": "antiferromagnetic"}, "notes_on_the_results": {"notes": ["With 2% less and more volume (steps of 0.02 in ln V), and the shape and atoms relaxed, in the same magnetic order, the pressure changes by +1.98 and −1.82 GPa, which is a bulk modulus of 95.1 GPa. Each 1% of volume changes a by 0.34%, b by 0.34% and c by 0.32%.", "The r²SCAN gap changes by −46 meV when squeezed and by +7 meV when stretched. Those make no single slope. The squeezed side alone gives a dE/d ln V of 2.32 eV and the stretched side 0.33, and neither counts as a result.", "The least direct gap changes by −46 meV when squeezed and by +35 meV when stretched. Those make no single slope. The squeezed side alone gives a dE/d ln V of 2.32 eV and the stretched side 1.75, and neither counts as a result.", "The integral of the spin density's size, which is 0.50 μB per atom, changes by −0.68% when squeezed and by +0.70% when stretched, so d ln m/d ln V is 0.34.", "The remaining notes are on the crystal's structure and ground state.", "Without a U, the gap in r²SCAN of a compound with moments on an open d shell can be several times too narrow."]}, "run_times": {"this_property": ["r²SCAN relaxation in a fixed cell, 6 runs (28 atoms, 72 k-points, spin-polarised): from 26 s to 44 s (both of those: 2 steps) on 16 vCPUs (AMD EPYC), summing to 3.6 min.", "r²SCAN single point with band energies, 3 runs (28 atoms, 72 k-points, bands at 33 k-points, spin-polarised): 26 to 38 s each on 16 vCPUs (AMD EPYC), summing to 97 s.", "Together these used 84 vCPU-minutes."]}}